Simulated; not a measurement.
{"formula": "La2YAl3", "space_group": "Cmmm", "property": "electric field gradients and quadrupole couplings", "method": {"name": "r²SCAN", "program": "dft", "known_error": "In our tests on 74 crystals, 83 quadrupole couplings of various elements lay typically 10% from the measured ones, and within 25% four times in five, though small ones can be far off."}, "notes": ["The gradients are for atoms at rest. Vzz is the tensor's principal value of largest size. A coupling is the size of eQVzz/h, for the isotope's tabulated quadrupole moment Q (Stone, IAEA, INDC(NDS)-0833, 2021). A site's number counts its element's sites in the structure's order.", "At La1, La2, La3 and Y, a coarser mesh of k-points may change the gradient by up to a quarter, or by 0.04 × 10²¹ V/m² where it is small."], "caution": "Some of these results are doubtful; see the notes after them.", "structure": {"cell": {"a": 5.293, "b": 15.922, "c": 7.472}, "sites": [["La", "2a", 0, 0, 0], ["La", "2d", 0, 0, 0.5], ["La", "4i", 0, 0.3385, 0], ["Y", "4j", 0, 0.3329, 0.5], ["Al", "4l", 0, 0.5, 0.267], ["Al", "8n", 0, 0.1719, 0.2659]], "relaxed_in": "r²SCAN", "starting_structure": "a calculated one from the Alexandria database"}, "values": {"sites": {"La1": {"Vzz_1e21_V_per_m2": 2.32, "asymmetry": 0.14, "isotope": "139La", "quadrupole_coupling_size_MHz": 11.5, "highest_NQR_line_MHz": 2.47}, "La2": {"Vzz_1e21_V_per_m2": 4.87, "asymmetry": 0.04, "isotope": "139La", "quadrupole_coupling_size_MHz": 24.2, "highest_NQR_line_MHz": 5.19}, "La3": {"Vzz_1e21_V_per_m2": -3.77, "asymmetry": 0.42, "isotope": "139La", "quadrupole_coupling_size_MHz": 18.8, "highest_NQR_line_MHz": 3.95}, "Y": {"Vzz_1e21_V_per_m2": 0.99, "asymmetry": 0.58}, "Al1": {"Vzz_1e21_V_per_m2": 0.16, "asymmetry": 0.57, "Vzz_axis": "along a", "isotope": "27Al", "quadrupole_coupling_size_MHz": 0.556, "highest_NQR_line_MHz": 0.158}, "Al2": {"Vzz_1e21_V_per_m2": 0.27, "asymmetry": 0.88, "Vzz_axis": "towards a neighbouring La", "isotope": "27Al", "quadrupole_coupling_size_MHz": 0.965, "highest_NQR_line_MHz": 0.26}}}, "ground_state": {"method": "r²SCAN", "program": "dft", "energy_above_hull_meV_per_atom": 73, "magnetic_order": "none"}, "notes_on_the_results": {"notes": ["At Al1, a coarser mesh of k-points changes the gradient by 19%.", "By Löwdin's projections, Al1's p orbital along the axis of Vzz holds 0.69 electrons, and the two across it 0.73 each on average; Al2's p orbital along the axis of Vzz holds 0.70 electrons, and the two across it 0.74 each on average. These counts move charge from anions to cations, so they compare only between sites with like neighbours, and to about 0.03 electron. In our tests an imbalance of under 0.2 electron followed the gradient poorly.", "Where the asymmetry is near 1, Vzz's sign and axis say little."]}, "run_times": {"this_property": ["r²SCAN single point with electric field gradients, 2 runs (12 atoms): 9 s (320 k-points) and 13 s (576 k-points) on 16 vCPUs (AMD EPYC).", "r²SCAN single point (12 atoms, 320 k-points): 13 s on 16 vCPUs (AMD EPYC).", "Together these used 9.3 vCPU-minutes."]}}